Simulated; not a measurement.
{"formula": "LaMgCuP2", "space_group": "P3m1", "property": "surface energy and band edges", "of": {"face": "(1 1 -2 0)", "termination": "LaMgCuP2, with LaMgCuP2 at 2.07 Å beneath it as cut"}, "method": {"name": "r²SCAN on a slab, with HSE06 for the band edges that are marked so", "program": "dft", "known_error": "In our tests on ten faces, ionisation energies were on average 0.4 eV off in HSE06 and 0.8 in r²SCAN, and up to 1.1 and 1.7 too low (MgO), and seven faces' affinities 0.3 and 0.4 eV off on average, and up to 0.9 and 1.2; the surface energy is untested."}, "notes": ["The slab is bare and stoichiometric. A learned potential (PET-OMat) chose its cut and starting positions, from which r²SCAN relaxed it, with its middle held. A reconstruction may have been missed."], "structure": {"cell": {"a": 4.147, "c": 6.924}, "sites": [["La", "1a", 0, 0, 0], ["Mg", "1b", "1/3", "2/3", 0.4027], ["Cu", "1c", "2/3", "1/3", 0.6588], ["P", "1b", "1/3", "2/3", 0.7597], ["P", "1c", "2/3", "1/3", 0.2787]], "relaxed_in": "r²SCAN", "starting_structure": "a guess, made by putting other elements into another crystal's structure, and relaxing or resizing it with learned potentials", "slab": {"atoms": 45, "thickness_A": 18.7, "surface_cell": {"a": 6.92, "b": 7.18, "gamma": 90.0}}}, "values": {"surface_energy_J_per_m2": 0.99, "ionisation_energy_eV": 3.75, "electron_affinity_eV": 3.03, "ionisation_energy_hse06_eV": 4.01, "electron_affinity_hse06_eV": 2.97, "gap_at_face_eV": 0.72, "tensile_surface_stress_averaged_over_directions_N_per_m": 0.5, "outer_atoms_move_out_from_slab_middle_A": {"La": -0.05, "Mg": -0.15, "Cu": -0.53, "P": -0.02}}, "ground_state": {"method": "r²SCAN", "program": "dft", "energy_above_hull_meV_per_atom": 0, "magnetic_order": "none"}, "notes_on_the_results": {"notes": ["The cut breaks 8.0 La–P (2.92 to 3.08 Å), 4.0 Cu–P (2.49 Å) and 4.0 Mg–P (2.54 Å) bonds per nm², besides 4.0 La–Cu (3.36 Å) and 4.0 Mg–Cu (2.98 Å) contacts, for the two new faces together.", "The remaining notes are on the crystal's structure and ground state.", "At its size, the gap in r²SCAN is typically 20 to 40% too narrow, by our tests, and can be under half the real one."]}, "run_times": {"this_property": ["The learned potential PET-OMat, first guess at the structure, which DFT may not use (5 atoms): 8 s on 4 vCPUs (Intel Xeon).", "The learned potential PET-OMat, screening and relaxations of candidate slabs, 6 runs (at most 128 atoms): from 27 s (1 face) to 1.9 min (12 faces) on 16 vCPUs (AMD EPYC), summing to 5.6 min.", "r²SCAN single point, 12 runs: from 12 s (30 atoms, 20 k-points, cell with vacuum) to 7.5 min (90 atoms, 28 k-points, cell with vacuum) on 16 vCPUs, summing to 19 min.", "r²SCAN single point, 12 runs: from 7 s (5 atoms, 245 k-points) to 2.7 min (5 atoms, 2,128 k-points) on 4 vCPUs (Intel Xeon), summing to 8.4 min.", "r²SCAN relaxation in a fixed cell, 2 runs (16 k-points, cell with vacuum, 5 steps): 36 s (30 atoms) and 54 s (45 atoms) on 16 vCPUs (Intel Xeon).", "r²SCAN single point with band energies (45 atoms, 20 k-points, bands at 20 k-points, cell with vacuum): 87 s on 16 vCPUs (Intel Xeon).", "r²SCAN single point with band energies, 2 runs (5 atoms, bands at 1 k-point): 6 s (196 k-points) and 6 s (240 k-points) on 4 vCPUs (Intel Xeon).", "HSE06 single point with band energies (5 atoms, 196 k-points, bands at 1 k-point): 14 s on 16 vCPUs (AMD EPYC).", "HSE06 single point (30 atoms, 9 k-points, cell with vacuum): 67 s on 16 vCPUs (Intel Xeon).", "Together these used 8.3 vCPU-hours.", "These runs were for 7 cuts of its faces together."]}}